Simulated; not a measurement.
{"formula": "Cs2UO2Br4", "space_group": "P2_1/c", "property": "orbital make-up of the electronic states", "method": {"name": "r²SCAN+rVV10, with Löwdin's projections of the states", "program": "our DFT code", "known_error": "In our tests on 61 crystals, our DFT code and VASP agreed within 0.05 eV on a centre and 1 point on a share nine times in ten, but another choice of orbitals often changes a share by 10 to 60% of itself, and typically moves a centre by 0.1 eV, or by 0.3 for an early metal's d and 0.7 for a metal's p."}, "notes": ["Our DFT code projects the states on free atoms' orbitals, made orthogonal by Löwdin's method, and our own script averages over energy, so counts and shares are approximate.", "A shell's centre is the mean energy of the middle 80% of its filled states, over all its element's atoms, and its marks are the means around their 10% and 90% points. Its count includes its share of the bonds, so a formally empty shell has one too.", "What a shell has below the lowest energy that is counted, as in the 2s bands of N, O and F, is left out, so its count can be short.", "Energies are from the valence-band top, and states are counted down to −12 eV, or −17 for Cs 5p. A shell may have gaps between its marks, so its centre is a mean and needn't be a level. Weight in a distant band can pull a mark far out, and the centre too.", "In reality the 5f states of U are much changed by spin–orbit coupling and by correlation, which are left out, so their figures are only a rough guide.", "The shares of the highest filled and the lowest empty state are means over any states that are degenerate with them. Those within 0.3 eV can differ, since a flatter band nearby can outweigh that state.", "The rest of the states lies in shells that aren't named, such as most elements' outer s, or in no orbital, as between the atoms. Most metals' empty p shells aren't projected on, so their neighbours' counts and shares take in part of that weight.", "The empty d shell of Cs isn't projected on, so the other atoms' shares take in part of that weight.", "The d shell of U is wide enough to take in part of the neighbours' states, so its weight in the filled states can be too high.", "These states are calculated without spin–orbit coupling, which would split Br 4p and Cs 5p.", "The remaining notes are on the crystal's structure and ground state.", "Where empty 5f levels set the gap, that in r²SCAN+rVV10 can be far narrower than a hybrid functional's, and we haven't tested it against measurement.", "With spin–orbit coupling a gap in r²SCAN+rVV10 is usually too narrow, so it needn't be nearer the real one than the gap without."], "caution": "The crystal's structure or ground state is in some doubt; see the notes after the results.", "values": {"filled_shells": {"Cs 5p": {"electrons_per_atom": 6.0, "centre_eV": -6.26, "lower_mark_eV": -6.4, "upper_mark_eV": -6.0}, "U 6d": {"electrons_per_atom": 1.9, "centre_eV": -2.81, "lower_mark_eV": -3.6, "upper_mark_eV": -1.3}, "U 5f": {"electrons_per_atom": 2.8, "centre_eV": -1.88, "lower_mark_eV": -2.8, "upper_mark_eV": -0.5}, "O 2p": {"electrons_per_atom": 4.4, "centre_eV": -3.0, "lower_mark_eV": -4.2, "upper_mark_eV": -1.5}, "Br 4p": {"electrons_per_atom": 5.4, "centre_eV": -0.88, "lower_mark_eV": -1.9, "upper_mark_eV": -0.2}}, "shares_within_0.3_eV_of_the_valence_band_top_percent": {"Br 4p": 90, "O 2p": 4, "U 5f": 3, "the rest": 2}, "shares_within_0.3_eV_of_the_conduction_band_bottom_percent": {"U 5f": 92, "Br 4p": 7, "the rest": 1}, "shares_of_the_highest_filled_state_percent": {"Br 4p": 99, "the rest": 1}, "shares_of_the_lowest_empty_state_percent": {"U 5f": 100}}, "structure": {"cell": {"a": 6.372, "b": 9.681, "c": 9.863, "beta": 104.24}, "sites": [["Cs", "4e", 0.3258, 0.1186, 0.6628], ["U", "2a", 0, 0, 0], ["O", "4e", 0.2134, 0.1001, 0.963], ["Br", "4e", 0.1571, 0.0602, 0.2868], ["Br", "4e", 0.2576, 0.7404, 0.528]], "relaxed_in": "r²SCAN+rVV10", "starting_structure": "a calculated one from the Alexandria database"}, "ground_state": {"method": "r²SCAN+rVV10", "program": "our DFT code", "energy_above_hull_meV_per_atom": 0, "magnetic_order": "none"}, "notes_on_the_results": {"notes": ["The highest energy at which Cs 5p holds most of the states is −6.15 eV, and the next band begins 2.60 eV above that.", "The remaining notes are on the crystal's structure and ground state.", "The crystal's relaxation moved far from the starting structure."]}, "run_times": {"this_property": ["Our DFT code, r²SCAN+rVV10 single point with density of states (18 atoms, 36 k-points, 324-point k-mesh for the density of states): 1.8 min on 16 vCPUs (Intel Xeon)."]}}